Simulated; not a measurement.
{"formula": "RuAs", "space_group": "Pnma", "property": "pair of antisites", "of": {"defect": "As and Ru on each other's sites", "charge": 0}, "method": {"name": "r²SCAN supercell, relaxed in a fixed cell", "program": "dft", "known_error": "It wasn't checked against measurement; in our tests larger cells changed it by up to 0.52 eV, and may change it by more where the two atoms aren't neighbours or leave their sites."}, "notes": ["The remaining notes are on the crystal's structure and ground state.", "r²SCAN can give a metal moments that are too large, or that the real one lacks, and can choose the wrong order."], "caution": "The crystal's structure or ground state is in some doubt; see the notes after the results.", "structure": {"cell": {"a": 5.735, "b": 3.345, "c": 6.346}, "sites": [["Ru", "4c", 0.0028, 0.25, 0.2044], ["As", "4c", 0.3037, 0.25, 0.9304]], "relaxed_in": "r²SCAN", "starting_structure": "a calculated one from the Materials Project"}, "values": {"energy_to_exchange_two_nearby_atoms_eV": null}, "ground_state": {"method": "r²SCAN", "program": "dft", "energy_above_hull_meV_per_atom": 32, "magnetic_order": "antiferromagnetic"}, "notes_on_the_results": {"notes": ["Its energy isn't settled. It changes the moments of atoms over 5.1 Å away by up to 0.3 μB, so the supercell has left the crystal's magnetic state. In a supercell of 64 atoms that repeats every 10.9 Å, the calculation gave 3.63 eV for the exchange of As–Ru (2.45 Å). Relaxed again without the swap, the supercell stays 0.16 eV above the undistorted crystal, so the swap is set against the undistorted one, with only 0.05 eV taken off for that. The cell's net moment changed by 0.95 μB. A lone swap's energy in this crystal may be very different, so nothing here counts as a value. A learned potential (PET-OMat) gave DFT its first guess.", "The remaining notes are on the crystal's structure and ground state.", "The ground state leaves out spin–orbit coupling, which is strong on Ru, and can change or remove the moments, and with them the order and any gap."]}, "run_times": {"this_property": ["The learned potential PET-OMat, relaxations of a supercell with an antisite pair (64 atoms, 4 defect positions): 56 s on 16 vCPUs (Intel Xeon).", "r²SCAN relaxation in a fixed cell, 6 runs (64 atoms, 16 k-points, spin-polarised): from 2.0 min (8 steps) to 22 min (22 steps) on 16 vCPUs, summing to 62 min.", "r²SCAN single point, 11 runs (spin-polarised): from 41 s (8 atoms, 1,536 k-points) to 18 min (64 atoms, 192 k-points) on 16 vCPUs, summing to 40 min.", "r²SCAN single point (8 atoms, 128 k-points, spin-polarised): 11 s on 4 vCPUs (Intel Xeon).", "Together these used 28 vCPU-hours.", "Its runs, timed or not, include those on the perfect crystal."]}}